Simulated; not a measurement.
{"material": "amorphous Si₅₆B₄₄ oxynitride with 22% N", "nominal_atomic_percent": {"B": 16.9, "N": 13.55, "O": 48.04, "Si": 21.51}, "how_its_cells_were_made": "The learned potential PET-MAD-S 1.6 cooled 6 melts of about 100 atoms (starting temperature 4000 to 4500 K) at 110 to 120 K/ps, with its pressure corrected to DFT's, to 45% of their starting temperature, and then to 300 K in a few ps. VASP, in r²SCAN+rVV10 without spin, then relaxed each glass's atoms and volume at 0 K. Springs kept the hot anions from pairing. So fast a quench leaves more disorder than a real glass has, and the composition may really crystallise or unmix.", "caution": "Some of these results are doubtful; see the notes after them.", "cell": "Number 1 of 6. One cell's values scatter about the glass's.", "atoms_in_the_cell": {"B": 17, "N": 13, "O": 48, "Si": 21}, "structure": {"method": "A learned potential's quench, last relaxed in r²SCAN+rVV10 by our DFT code.", "cubic_cell_side_angstrom": 11.22, "positions_angstrom": {"B": [[1.08, 3.6, 7.16], [9.47, 0.21, 2.57], [5.73, 9.41, 8.19], [1.44, 7.38, 10.21], [7.81, 9.35, 11.06], [9.52, 4.3, 2.65], [4.57, 0.73, 4.07], [7.57, 6.11, 4.88], [6.43, 3.92, 4.46], [3.82, 1.93, 1.93], [7.26, 5.07, 8.98], [1.12, 6.66, 5.81], [6.36, 5.0, 6.75], [9.92, 6.23, 6.05], [4.66, 1.96, 10.65], [0.26, 0.46, 1.26], [4.76, 8.03, 6.36]], "N": [[11.16, 5.99, 5.31], [3.74, 1.6, 0.48], [1.31, 6.84, 7.2], [6.8, 4.97, 5.39], [2.47, 7.99, 9.39], [6.77, 3.75, 9.28], [4.23, 7.83, 0.35], [4.3, 2.27, 9.22], [9.88, 6.35, 7.49], [6.98, 8.49, 0.24], [4.71, 7.9, 4.92], [7.01, 5.81, 7.75], [4.1, 0.98, 2.92]], "O": [[0.34, 9.72, 8.0], [1.44, 4.48, 3.44], [10.97, 1.47, 0.5], [2.99, 7.78, 2.71], [6.38, 2.62, 4.87], [6.12, 6.27, 1.5], [2.84, 5.55, 1.38], [5.11, 0.46, 5.25], [7.08, 9.33, 4.76], [8.6, 10.13, 10.37], [5.33, 4.14, 7.16], [2.73, 0.35, 7.74], [6.0, 1.93, 10.98], [0.47, 0.09, 6.3], [2.53, 9.26, 6.83], [4.93, 9.01, 9.18], [9.29, 10.94, 8.02], [5.63, 8.94, 6.91], [5.7, 8.65, 2.54], [3.99, 7.23, 7.17], [2.07, 7.12, 4.97], [1.53, 0.04, 1.07], [1.55, 7.54, 0.35], [8.39, 8.34, 8.44], [6.24, 4.15, 3.14], [2.09, 2.82, 7.64], [8.25, 5.81, 9.67], [0.46, 4.43, 8.06], [8.63, 2.32, 10.79], [9.55, 9.77, 5.81], [8.77, 6.46, 5.36], [7.74, 0.47, 5.64], [10.13, 3.99, 3.85], [8.8, 10.67, 3.45], [1.88, 1.25, 9.9], [7.14, 4.08, 0.72], [3.27, 10.31, 10.65], [3.79, 5.51, 3.8], [0.75, 3.52, 5.82], [7.01, 6.9, 3.93], [0.41, 6.61, 9.7], [9.92, 3.66, 1.51], [8.51, 5.22, 2.61], [6.2, 1.72, 7.37], [10.74, 11.06, 2.23], [3.52, 3.23, 2.31], [6.74, 10.31, 8.45], [8.86, 1.31, 2.02]], "Si": [[3.74, 8.82, 10.25], [8.29, 10.35, 4.92], [0.19, 6.03, 8.2], [5.77, 7.82, 1.13], [5.6, 2.97, 8.26], [6.13, 8.26, 4.03], [2.74, 1.73, 8.62], [2.9, 4.63, 2.73], [9.59, 2.22, 0.87], [8.41, 6.72, 8.27], [2.58, 7.84, 7.69], [6.99, 5.02, 2.0], [6.39, 1.35, 5.83], [0.28, 4.48, 4.57], [2.88, 7.17, 1.21], [8.27, 9.94, 8.75], [7.17, 3.02, 10.76], [2.59, 0.47, 11.16], [3.42, 7.08, 4.12], [10.45, 10.44, 6.99], [1.62, 10.52, 7.23]]}}, "density": {"method": "The volume that VASP's r²SCAN+rVV10 gave after the learned potential's quench.", "known_error": "It was 4% from the measured density (root mean square) in 45 oxide glasses and dense films.", "g_per_cm3": 2.03}, "thermal_conductivity": {"method": "Calculated by the harmonic theory of Allen and Feldman, in r²SCAN+rVV10 without spin, by our plane-wave PAW DFT code. That relaxed the cell's atoms again at its volume, to 0.003 eV/Å, and found its force constants by perturbation theory, at 500 eV and Γ. They were interpolated to 4×4×4 wavevectors, with the long-ranged forces of the Born charges. A mode's diffusivity sums its couplings to the others by the heat flux, and we gave that sum's delta function a Gaussian's standard deviation of 1.8 meV, which is four spacings of the lower half of the modes. The modes have Bose–Einstein statistics, and the structure is frozen at every temperature. Anharmonicity, the long free paths of sound waves, any electrons' heat and a film's interfaces are left out.", "known_error": "It usually reads low, and it failed its check on films. For about 55 bulk oxide glasses at room temperature, it gave a median 0.8 of the measured value, and 0.65 to 1.1 for eight in ten. About a quarter of those were measured as diffusivities, which we multiplied by our own heat capacities. For 19 oxide and nitride films the median was 0.8 too, but that range was 0.5 to 1.6, and it predicted the changes between one laboratory's films no better than assuming none. In–Zn and In–Ga–Zn oxides read 0.45 to 0.75, and no oxide of Hf or Zr could be checked. Other temperatures are nearly unchecked, and the cold values can be much lower still, as Si₃N₄'s was at 100 K.", "at_300_k_w_per_m_k": 0.788, "along_x_y_and_z_at_300_k_w_per_m_k": [0.829, 0.629, 0.906], "by_temperature_w_per_m_k": {"100 K": 0.376, "150 K": 0.527, "200 K": 0.638, "250 K": 0.723, "300 K": 0.788, "400 K": 0.882, "500 K": 0.943, "600 K": 0.985}}, "dielectric_response": {"method": "Perturbation theory in r²SCAN+rVV10 by our DFT code, on a shifted 2×2×2 mesh, with the ions' part from the harmonic modes at Γ. One soft mode can dominate that part in a cell.", "known_error": "These weren't themselves checked against measurements. In 356 oxide cells both constants were a median 2% above those of a method in VASP, whose static constant erred by about 25% against measured oxides. That one was 1.6 to 1.8 times too high for five of nine films with much La or Zr, and only 0.4 to 0.6 of the four highest measured constants, those of Nb₂O₅, SrTa₂O₆, LaLuO₃ and a bismuth borate.", "electronic_dielectric_constant": 2.29, "static_dielectric_constant": 3.82, "mean_born_charges_e": {"B": 2.05, "N": -1.88, "O": -1.63, "Si": 3.22}}, "notes_on_the_results": {"caution": ["In this cell, as last relaxed in r²SCAN+rVV10 by our DFT code, boron has only two neighbours within 2 Å at 2 of 17 sites. The learned potential's fast quench often leaves such atoms, which a real glass needn't have. In r²SCAN+rVV10, cells with them typically have a harmonic mode at 1,800 to 2,100 cm⁻¹, which cells without them lack."]}, "run_times": ["r²SCAN+rVV10 relaxation, perturbation theory with a field and Allen–Feldman sums in our DFT code (99 atoms): 429 s on 16 vCPUs (AMD EPYC)."]}